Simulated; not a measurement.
{"formula": "Na5LiCl6", "space_group": "C2/m", "property": "electric field gradients and quadrupole couplings", "method": {"name": "r²SCAN", "program": "dft", "known_error": "In our tests on 74 crystals, 83 quadrupole couplings of various elements lay typically 10% from the measured ones, and within 25% four times in five, though small ones can be far off."}, "notes": ["The gradients are for atoms at rest. Vzz is the tensor's principal value of largest size. A coupling is the size of eQVzz/h, for the isotope's tabulated quadrupole moment Q (Stone, IAEA, INDC(NDS)-0833, 2021). A site's number counts its element's sites in the structure's order.", "The remaining notes are on the crystal's structure and ground state.", "The gap of a halide in r²SCAN is typically 25 to 35% too narrow, by our tests."], "values": {"sites": {"Na1": {"Vzz_1e21_V_per_m2": 0.39, "asymmetry": 0.6, "isotope": "23Na", "quadrupole_coupling_size_MHz": 0.982, "highest_NQR_line_MHz": 0.52}, "Na2": {"Vzz_1e21_V_per_m2": -0.2, "asymmetry": 0.2, "isotope": "23Na", "quadrupole_coupling_size_MHz": 0.51, "highest_NQR_line_MHz": 0.257}, "Na3": {"Vzz_1e21_V_per_m2": 0.12, "asymmetry": 0.11, "isotope": "23Na", "quadrupole_coupling_size_MHz": 0.302, "highest_NQR_line_MHz": 0.151}, "Li": {"Vzz_1e21_V_per_m2": -0.013, "asymmetry": 0.28, "isotope": "7Li", "quadrupole_coupling_size_MHz": 0.012, "highest_NQR_line_MHz": 0.006}, "Cl1": {"Vzz_1e21_V_per_m2": 0.93, "asymmetry": 0.61, "Vzz_axis": "along its bonds to Li and Na", "isotope": "35Cl", "quadrupole_coupling_size_MHz": 1.83, "highest_NQR_line_MHz": 0.969}, "Cl2": {"Vzz_1e21_V_per_m2": 0.82, "asymmetry": 0.34, "Vzz_axis": "along its bonds to Li and Na", "isotope": "35Cl", "quadrupole_coupling_size_MHz": 1.62, "highest_NQR_line_MHz": 0.826}}}, "structure": {"cell": {"a": 6.779, "b": 11.748, "c": 6.774, "beta": 109.46}, "sites": [["Na", "2a", 0, 0, 0], ["Na", "4g", 0, 0.3323, 0], ["Na", "4h", 0, 0.1665, 0.5], ["Li", "2d", 0, 0.5, 0.5], ["Cl", "4i", 0.2597, 0, 0.7406], ["Cl", "8j", 0.2429, 0.3386, 0.7446]], "relaxed_in": "r²SCAN", "starting_structure": "a calculated one from the Alexandria database"}, "ground_state": {"method": "r²SCAN", "program": "dft", "energy_above_hull_meV_per_atom": 10, "magnetic_order": "none"}, "notes_on_the_results": {"notes": ["By Löwdin's projections, Cl1's p orbital along the axis of Vzz holds 1.92 electrons, and the two across it 1.93 each on average; Cl2's p orbital along the axis of Vzz holds 1.92 electrons, and the two across it 1.93 each on average. These counts move charge from anions to cations, so they compare only between sites with like neighbours, and to about 0.03 electron. In our tests an imbalance of under 0.2 electron followed the gradient poorly."]}, "run_times": {"this_property": ["r²SCAN single point with electric field gradients (12 atoms, 180 k-points): 32 s on 4 vCPUs (Intel Xeon).", "r²SCAN single point (12 atoms, 180 k-points): 37 s on 4 vCPUs (Intel Xeon).", "Together these used 4.6 vCPU-minutes."]}}